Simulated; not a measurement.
{"material": "amorphous Hf₀.₇Al₀.₃O₁.₃₅N₀.₃₄ on Si", "family": "amorphous insulators on silicon, germanium and other cubic channels", "design": {"channel": "Si", "host": "Hf", "guest": "Al", "share": 0.3, "nitrogen": 0.2}, "what": "one periodic stack of amorphous Hf₀.₇Al₀.₃O₁.₃₅N₀.₃₄ and Si(001), with two interfaces", "formula": "Al13Hf30N17O70Si88", "method": "A stack is periodic, with two abrupt interfaces on Si(001), and has no native oxide, interlayer, hydrogen or fixed charge. The insulator has just enough extra anions to take the electrons of the faces' cut bonds. The insulator was melted and quenched between the faces by the learned potential PET-MAD, with every mass set to 25 u, under restraints that keep the channel whole, its back bonds free of anions, the anions apart and the film unpolarised. Then r²SCAN relaxed it for up to about eight steps at one k-point, with the channel's inner planes held, and lined up the two sides by the potentials at their atoms. The insulator's edges are medians over 6 cells of the glass alone, which PET-MAD quenched and r²SCAN relaxed. They are from PBE0 with 1/ε∞ of exact exchange, in one snapshot of PET-MAD's zero-point and 300 K vibrations. The channel's edges are HSE06's at r²SCAN's lattice, with the valence edge raised as spin–orbit coupling raises r²SCAN's. The code is our DFT code, but for the channel's lattice and spin–orbit shift and the glass's ε∞, which are VASP's.", "check_against_measurements": {"summary": "This method failed its check, against internal photoemission from one group on 12 channels and photoemission from seven groups on silicon. Between channels, a change in the insulator's conduction edge over the channel's valence edge was 0.68 eV off (root mean square), where 0.5 was allowed and predicting no change gives 0.70. A change of insulator was 0.69 eV off for electrons, against 0.64, and 0.87 for holes, against 0.92. Without silica, both were about twice as far off as predicting no change. Against internal photoemission, the conduction edges of insulators other than silica lay 0.5 eV too low on silicon, on average, and 0.5 eV too high on germanium. Barriers for holes were 0.7 eV too high on average, and Al₂O₃'s and HfO₂'s on silicon 0.9 to 2.3 eV too high. Nine of the alloy channels weren't compared, SiGe among them. The channel's gap, which the barrier for electrons subtracts, is unchecked, as are the density, the permittivity and the bonds.", "properties": {}}, "caveats": ["The potential feels no long-range field, and it sets where the ions near the interface end up, and so the interface's dipole. Melting eight pairs again in r²SCAN moved their mean barriers by up to 0.7 eV, and the standard errors leave that out.", "A stack has a gap if r²SCAN gives it over 0.3 eV at its one k-point. The others are averaged in, and the mean is unsound if they are the majority.", "By our own rule, a cell is partly crystallised if its cations' strongest Bragg peak is over half a perfect crystal's. Glassy ones have 0.15 to 0.4 of it, and some lie between.", "The hybrid's gaps of these glasses can miss those of real films by about 2 eV either way. Silica's is 9.9 eV against a measured 8.9 (Afanas'ev and Stesmans, 2000)."], "against_photoemission": "This very pair wasn't compared. In the check's Al₂Hf₂O₇ on Si, the insulator's conduction edge over the channel's valence edge is 0.76 eV below one group's measured value, and the barrier for holes is 1.77 eV above one group's measured value. Nitrogen moves the valence edge, and this design may miss by another amount.", "this_stack": {"electron_barrier_ev": 1.858, "hole_barrier_ev": 1.928, "r2scan_gap_at_one_k_point_ev": 0.053}, "mean_of_all_stacks": {"electron_barrier_ev": 1.181, "hole_barrier_ev": 2.602, "percent_with_a_gap": 80.0}, "partly_crystallised": false, "strongest_bragg_peak_of_the_cations": 0.239, "mean_atom_of_the_channel_faces": {"bonds_to_insulator_anions": 1.875, "bonds_to_insulator_cations": 0.062, "bonds_along_the_face": 0.125, "share_with_under_four_bonds": 0.0}, "largest_force_left_ev_angstrom": 0.11, "quench_ps": 13.8, "structure_from_learned_potential": {"lattice_angstrom": [[10.88, 0.0, 0.0], [0.0, 10.88, 0.0], [0.0, 0.0, 29.153]], "sites_fractional": [["Si", 0.9816, 0.9725, 0.4671], ["Si", 0.2701, 0.2793, 0.4758], ["Si", 0.9749, 0.474, 0.4683], ["Si", 0.2704, 0.7572, 0.465], ["Si", 0.4881, 0.9518, 0.4779], ["Si", 0.759, 0.2674, 0.4703], ["Si", 0.4772, 0.4895, 0.4716], ["Si", 0.7777, 0.7687, 0.4581], ["Si", 0.1267, 0.3719, 0.4234], ["Si", 0.3783, 0.1186, 0.4325], ["Si", 0.1266, 0.8712, 0.4207], ["Si", 0.377, 0.6208, 0.4185], ["Si", 0.623, 0.3798, 0.424], ["Si", 0.8711, 0.1229, 0.4239], ["Si", 0.6227, 0.8738, 0.4193], ["Si", 0.8821, 0.6184, 0.4172], ["Si", 0.9997, 0.2473, 0.3758], ["Si", 0.2543, 0.004, 0.3772], ["Si", 0.0044, 0.7477, 0.3725], ["Si", 0.2461, 0.4972, 0.3739], ["Si", 0.4979, 0.2457, 0.3784], ["Si", 0.7481, 0.0026, 0.3741], ["Si", 0.5006, 0.7484, 0.3727], ["Si", 0.7466, 0.4993, 0.3736], ["Si", 0.125, 0.125, 0.3265], ["Si", 0.375, 0.375, 0.3265], ["Si", 0.125, 0.625, 0.3265], ["Si", 0.375, 0.875, 0.3265], ["Si", 0.625, 0.125, 0.3265], ["Si", 0.875, 0.375, 0.3265], ["Si", 0.625, 0.625, 0.3265], ["Si", 0.875, 0.875, 0.3265], ["Si", 0.0, 0.0, 0.2799], ["Si", 0.25, 0.25, 0.2799], ["Si", 0.0, 0.5, 0.2799], ["Si", 0.25, 0.75, 0.2799], ["Si", 0.5, 0.0, 0.2799], ["Si", 0.75, 0.25, 0.2799], ["Si", 0.5, 0.5, 0.2799], ["Si", 0.75, 0.75, 0.2799], ["Si", 0.125, 0.375, 0.2332], ["Si", 0.375, 0.125, 0.2332], ["Si", 0.125, 0.875, 0.2332], ["Si", 0.375, 0.625, 0.2332], ["Si", 0.625, 0.375, 0.2332], ["Si", 0.875, 0.125, 0.2332], ["Si", 0.625, 0.875, 0.2332], ["Si", 0.875, 0.625, 0.2332], ["Si", 0.0, 0.25, 0.1866], ["Si", 0.25, 0.0, 0.1866], ["Si", 0.0, 0.75, 0.1866], ["Si", 0.25, 0.5, 0.1866], ["Si", 0.5, 0.25, 0.1866], ["Si", 0.75, 0.0, 0.1866], ["Si", 0.5, 0.75, 0.1866], ["Si", 0.75, 0.5, 0.1866], ["Si", 0.125, 0.125, 0.1399], ["Si", 0.375, 0.375, 0.1399], ["Si", 0.125, 0.625, 0.1399], ["Si", 0.375, 0.875, 0.1399], ["Si", 0.625, 0.125, 0.1399], ["Si", 0.875, 0.375, 0.1399], ["Si", 0.625, 0.625, 0.1399], ["Si", 0.875, 0.875, 0.1399], ["Si", 0.0028, 0.0031, 0.0923], ["Si", 0.2426, 0.2523, 0.0899], ["Si", 0.0027, 0.5041, 0.093], ["Si", 0.2404, 0.7538, 0.0929], ["Si", 0.4897, 0.0085, 0.0945], ["Si", 0.7486, 0.252, 0.0931], ["Si", 0.5049, 0.4994, 0.0933], ["Si", 0.7457, 0.7529, 0.0933], ["Si", 0.1224, 0.3882, 0.041], ["Si", 0.3599, 0.1156, 0.0431], ["Si", 0.1097, 0.8695, 0.0425], ["Si", 0.3772, 0.6319, 0.0518], ["Si", 0.6375, 0.3836, 0.0435], ["Si", 0.88, 0.1342, 0.047], ["Si", 0.6173, 0.8866, 0.051], ["Si", 0.8774, 0.631, 0.0478], ["Si", 0.946, 0.3094, 0.0012], ["Si", 0.2567, 0.9521, 0.9924], ["Si", 0.9503, 0.7758, 0.9915], ["Si", 0.285, 0.4979, 0.9998], ["Si", 0.4834, 0.2663, 0.0069], ["Si", 0.7592, 0.9938, 0.0054], ["Si", 0.4829, 0.7686, 0.0047], ["Si", 0.7966, 0.4896, 0.9958], ["O", 0.0126, 0.9157, 0.8618], ["Hf", 0.721, 0.4332, 0.6466], ["Hf", 0.3589, 0.4362, 0.6719], ["O", 0.2249, 0.6787, 0.5119], ["Hf", 0.9092, 0.7328, 0.6233], ["Al", 0.9313, 0.5964, 0.908], ["O", 0.3916, 0.1233, 0.6997], ["N", 0.8687, 0.7948, 0.6931], ["O", 0.1533, 0.7851, 0.7087], ["Al", 0.0982, 0.8545, 0.9102], ["Hf", 0.2395, 0.1323, 0.9012], ["O", 0.9993, 0.7863, 0.5569], ["O", 0.6612, 0.186, 0.862], ["O", 0.7139, 0.6964, 0.5], ["O", 0.2822, 0.3602, 0.7353], ["O", 0.0184, 0.1046, 0.5986], ["O", 0.2833, 0.9938, 0.8451], ["O", 0.5018, 0.5637, 0.5221], ["O", 0.2313, 0.7648, 0.8923], ["Hf", 0.7111, 0.7599, 0.9328], ["Al", 0.8716, 0.6381, 0.7182], ["O", 0.0316, 0.8765, 0.7732], ["Hf", 0.0266, 0.9375, 0.7025], ["Hf", 0.1612, 0.2297, 0.5906], ["O", 0.5042, 0.2336, 0.9527], ["O", 0.2429, 0.788, 0.5904], ["N", 0.8751, 0.3593, 0.4885], ["O", 0.6252, 0.8926, 0.6634], ["Hf", 0.8877, 0.226, 0.7371], ["O", 0.2671, 0.2757, 0.6462], ["Hf", 0.3883, 0.8692, 0.9042], ["O", 0.1803, 0.0323, 0.6779], ["O", 0.7839, 0.5839, 0.7651], ["N", 0.8724, 0.067, 0.6877], ["Al", 0.0472, 0.4863, 0.6425], ["N", 0.4734, 0.5065, 0.7804], ["Hf", 0.3608, 0.3775, 0.8035], ["O", 0.9447, 0.3853, 0.7788], ["O", 0.7709, 0.8763, 0.7808], ["O", 0.5666, 0.6948, 0.9675], ["Hf", 0.5329, 0.7277, 0.6805], ["O", 0.3727, 0.8459, 0.663], ["O", 0.8075, 0.1503, 0.7889], ["Hf", 0.5962, 0.8342, 0.8128], ["Al", 0.8731, 0.1181, 0.6258], ["O", 0.2973, 0.537, 0.9465], ["O", 0.475, 0.7704, 0.8567], ["Al", 0.395, 0.1054, 0.817], ["O", 0.5736, 0.41, 0.8975], ["O", 0.3779, 0.3831, 0.4861], ["N", 0.1814, 0.982, 0.9416], ["O", 0.7603, 0.7878, 0.5887], ["O", 0.0676, 0.6996, 0.8265], ["O", 0.0754, 0.6279, 0.6121], ["O", 0.051, 0.0996, 0.7501], ["Hf", 0.2036, 0.6047, 0.8576], ["Hf", 0.3562, 0.0179, 0.6444], ["O", 0.3498, 0.4879, 0.8618], ["Hf", 0.2393, 0.702, 0.6573], ["O", 0.0234, 0.8798, 0.6346], ["O", 0.2515, 0.0487, 0.5888], ["O", 0.2673, 0.6793, 0.7886], ["O", 0.2135, 0.253, 0.5263], ["Al", 0.517, 0.1988, 0.7228], ["Hf", 0.0997, 0.4485, 0.7478], ["O", 0.1785, 0.4426, 0.8096], ["N", 0.3717, 0.8515, 0.9778], ["O", 0.5392, 0.0129, 0.8197], ["Al", 0.6919, 0.3489, 0.8651], ["Hf", 0.2061, 0.1851, 0.7158], ["N", 0.7882, 0.5285, 0.5884], ["O", 0.266, 0.1337, 0.7794], ["O", 0.0545, 0.3012, 0.7072], ["Hf", 0.9017, 0.7959, 0.8266], ["O", 0.704, 0.0931, 0.9691], ["Hf", 0.5907, 0.0928, 0.9166], ["N", 0.0899, 0.1681, 0.8585], ["Al", 0.4074, 0.6505, 0.76], ["Al", 0.6487, 0.1366, 0.7999], ["O", 0.8705, 0.8742, 0.4782], ["Hf", 0.9059, 0.4091, 0.5565], ["Hf", 0.6302, 0.4745, 0.7461], ["O", 0.5875, 0.9077, 0.9218], ["O", 0.8684, 0.6133, 0.8505], ["Hf", 0.6181, 0.9127, 0.5911], ["N", 0.0409, 0.3654, 0.602], ["O", 0.0571, 0.0063, 0.5133], ["O", 0.5794, 0.3544, 0.6114], ["O", 0.6318, 0.0897, 0.7352], ["N", 0.0131, 0.5304, 0.5207], ["O", 0.8033, 0.2659, 0.6104], ["N", 0.3781, 0.6178, 0.6966], ["Hf", 0.0283, 0.3241, 0.8892], ["O", 0.9729, 0.2677, 0.9486], ["O", 0.5128, 0.0734, 0.6098], ["Hf", 0.1017, 0.9384, 0.5746], ["O", 0.3788, 0.845, 0.4903], ["O", 0.0191, 0.6157, 0.747], ["O", 0.8566, 0.3773, 0.8693], ["O", 0.7508, 0.0466, 0.5951], ["O", 0.3897, 0.3842, 0.9953], ["O", 0.4978, 0.2237, 0.7841], ["Hf", 0.3734, 0.6697, 0.5632], ["Hf", 0.7415, 0.9415, 0.7135], ["N", 0.8189, 0.8635, 0.9801], ["N", 0.5361, 0.7662, 0.7514], ["O", 0.3735, 0.2378, 0.8572], ["O", 0.5144, 0.3519, 0.7017], ["N", 0.5245, 0.7389, 0.5932], ["O", 0.6818, 0.2282, 0.5172], ["N", 0.6472, 0.5758, 0.6824], ["O", 0.7412, 0.8058, 0.8645], ["O", 0.2222, 0.2999, 0.9252], ["O", 0.1697, 0.5129, 0.6814], ["O", 0.4115, 0.0529, 0.9122], ["Al", 0.0879, 0.6563, 0.5476], ["O", 0.0682, 0.5096, 0.8943], ["Hf", 0.1132, 0.0343, 0.8132], ["Hf", 0.6379, 0.2018, 0.5817], ["Hf", 0.3998, 0.3894, 0.9164], ["O", 0.6983, 0.4005, 0.8075], ["O", 0.7591, 0.3418, 0.7092], ["O", 0.5593, 0.9657, 0.5268], ["Hf", 0.6633, 0.6395, 0.5587], ["Al", 0.1222, 0.7336, 0.7678], ["O", 0.9078, 0.5445, 0.6687], ["Al", 0.8433, 0.4818, 0.8127], ["N", 0.7953, 0.5766, 0.9466], ["N", 0.9974, 0.7376, 0.9371], ["O", 0.3297, 0.5506, 0.6108]]}, "structure_after_r2scan": {"lattice_angstrom": [[10.88, 0.0, 0.0], [0.0, 10.88, 0.0], [0.0, 0.0, 29.153]], "sites_fractional": [["Si", 0.9831, 0.9712, 0.466], ["Si", 0.2707, 0.2776, 0.4746], ["Si", 0.9794, 0.4771, 0.4688], ["Si", 0.2733, 0.7561, 0.4634], ["Si", 0.4908, 0.9525, 0.4763], ["Si", 0.7624, 0.2696, 0.4694], ["Si", 0.4787, 0.4875, 0.4695], ["Si", 0.7794, 0.7671, 0.4575], ["Si", 0.1274, 0.3719, 0.4224], ["Si", 0.3802, 0.1182, 0.431], ["Si", 0.128, 0.8702, 0.4197], ["Si", 0.3793, 0.6202, 0.417], ["Si", 0.6247, 0.3792, 0.4228], ["Si", 0.873, 0.1236, 0.4236], ["Si", 0.6246, 0.8735, 0.4182], ["Si", 0.8848, 0.6181, 0.4164], ["Si", 0.9996, 0.2478, 0.3756], ["Si", 0.2546, 0.0036, 0.3767], ["Si", 0.0045, 0.7486, 0.3722], ["Si", 0.2467, 0.4971, 0.3736], ["Si", 0.4983, 0.2464, 0.3777], ["Si", 0.7499, 0.0033, 0.3741], ["Si", 0.5016, 0.749, 0.3723], ["Si", 0.7479, 0.4998, 0.3735], ["Si", 0.125, 0.125, 0.3265], ["Si", 0.375, 0.375, 0.3265], ["Si", 0.125, 0.625, 0.3265], ["Si", 0.375, 0.875, 0.3265], ["Si", 0.625, 0.125, 0.3265], ["Si", 0.875, 0.375, 0.3265], ["Si", 0.625, 0.625, 0.3265], ["Si", 0.875, 0.875, 0.3265], ["Si", 0.0, 0.0, 0.2799], ["Si", 0.25, 0.25, 0.2799], ["Si", 0.0, 0.5, 0.2799], ["Si", 0.25, 0.75, 0.2799], ["Si", 0.5, 0.0, 0.2799], ["Si", 0.75, 0.25, 0.2799], ["Si", 0.5, 0.5, 0.2799], ["Si", 0.75, 0.75, 0.2799], ["Si", 0.125, 0.375, 0.2332], ["Si", 0.375, 0.125, 0.2332], ["Si", 0.125, 0.875, 0.2332], ["Si", 0.375, 0.625, 0.2332], ["Si", 0.625, 0.375, 0.2332], ["Si", 0.875, 0.125, 0.2332], ["Si", 0.625, 0.875, 0.2332], ["Si", 0.875, 0.625, 0.2332], ["Si", 0.0, 0.25, 0.1866], ["Si", 0.25, 0.0, 0.1866], ["Si", 0.0, 0.75, 0.1866], ["Si", 0.25, 0.5, 0.1866], ["Si", 0.5, 0.25, 0.1866], ["Si", 0.75, 0.0, 0.1866], ["Si", 0.5, 0.75, 0.1866], ["Si", 0.75, 0.5, 0.1866], ["Si", 0.125, 0.125, 0.1399], ["Si", 0.375, 0.375, 0.1399], ["Si", 0.125, 0.625, 0.1399], ["Si", 0.375, 0.875, 0.1399], ["Si", 0.625, 0.125, 0.1399], ["Si", 0.875, 0.375, 0.1399], ["Si", 0.625, 0.625, 0.1399], ["Si", 0.875, 0.875, 0.1399], ["Si", 0.0025, 0.0022, 0.0924], ["Si", 0.2424, 0.2525, 0.0899], ["Si", 0.0027, 0.5046, 0.0927], ["Si", 0.2415, 0.752, 0.0925], ["Si", 0.4909, 0.0065, 0.094], ["Si", 0.748, 0.2517, 0.093], ["Si", 0.5046, 0.4979, 0.0926], ["Si", 0.747, 0.752, 0.0933], ["Si", 0.121, 0.3862, 0.0404], ["Si", 0.358, 0.114, 0.0431], ["Si", 0.109, 0.8673, 0.0422], ["Si", 0.3762, 0.6287, 0.0502], ["Si", 0.6359, 0.381, 0.0422], ["Si", 0.8797, 0.1327, 0.0473], ["Si", 0.6186, 0.8831, 0.0503], ["Si", 0.8767, 0.6294, 0.0469], ["Si", 0.9444, 0.306, 0.0015], ["Si", 0.2574, 0.9517, 0.9928], ["Si", 0.9511, 0.7736, 0.9903], ["Si", 0.2825, 0.496, 0.9976], ["Si", 0.4794, 0.2639, 0.0065], ["Si", 0.7601, 0.9917, 0.0051], ["Si", 0.4845, 0.7656, 0.0041], ["Si", 0.7955, 0.4863, 0.9952], ["O", 0.0162, 0.9128, 0.8611], ["Hf", 0.7228, 0.4267, 0.6461], ["Hf", 0.3643, 0.4321, 0.6726], ["O", 0.2311, 0.6736, 0.5086], ["Hf", 0.9113, 0.7265, 0.6231], ["Al", 0.9326, 0.5921, 0.9078], ["O", 0.3931, 0.1178, 0.6993], ["N", 0.8713, 0.789, 0.6917], ["O", 0.1575, 0.782, 0.7083], ["Al", 0.1015, 0.8519, 0.91], ["Hf", 0.2421, 0.128, 0.9003], ["O", 0.0009, 0.7829, 0.5557], ["O", 0.664, 0.1798, 0.8609], ["O", 0.717, 0.6904, 0.4983], ["O", 0.2854, 0.3557, 0.734], ["O", 0.0194, 0.1004, 0.5973], ["O", 0.281, 0.9908, 0.8431], ["O", 0.5065, 0.5579, 0.5195], ["O", 0.2349, 0.7624, 0.8924], ["Hf", 0.7119, 0.7562, 0.9323], ["Al", 0.8787, 0.634, 0.7185], ["O", 0.0339, 0.8714, 0.7723], ["Hf", 0.0303, 0.9333, 0.702], ["Hf", 0.1646, 0.2249, 0.5902], ["O", 0.4966, 0.2252, 0.9522], ["O", 0.2381, 0.7691, 0.5864], ["N", 0.8769, 0.3644, 0.4864], ["O", 0.6278, 0.8876, 0.6624], ["Hf", 0.8921, 0.2219, 0.7367], ["O", 0.2724, 0.2707, 0.6443], ["Hf", 0.394, 0.8628, 0.9055], ["O", 0.1815, 0.0302, 0.6762], ["O", 0.7885, 0.577, 0.7639], ["N", 0.8746, 0.0612, 0.6864], ["Al", 0.0495, 0.4784, 0.6435], ["N", 0.4752, 0.4995, 0.777], ["Hf", 0.3634, 0.3727, 0.8029], ["O", 0.9477, 0.3808, 0.7779], ["O", 0.7749, 0.8713, 0.78], ["O", 0.5602, 0.695, 0.9632], ["Hf", 0.5358, 0.7226, 0.6808], ["O", 0.3733, 0.8419, 0.6583], ["O", 0.8096, 0.1441, 0.7875], ["Hf", 0.6004, 0.8291, 0.8131], ["Al", 0.8744, 0.1134, 0.6249], ["O", 0.2947, 0.5353, 0.9438], ["O", 0.478, 0.7664, 0.856], ["Al", 0.3969, 0.1005, 0.8173], ["O", 0.5761, 0.4011, 0.8969], ["O", 0.3783, 0.3815, 0.4829], ["N", 0.1862, 0.9786, 0.9408], ["O", 0.7624, 0.7828, 0.5875], ["O", 0.0735, 0.6959, 0.8267], ["O", 0.0748, 0.6202, 0.6123], ["O", 0.0543, 0.0961, 0.7489], ["Hf", 0.2079, 0.6008, 0.8595], ["Hf", 0.3574, 0.0158, 0.6435], ["O", 0.3556, 0.4847, 0.8601], ["Hf", 0.2398, 0.6966, 0.657], ["O", 0.0278, 0.8732, 0.6339], ["O", 0.2533, 0.0399, 0.5872], ["O", 0.2719, 0.6752, 0.788], ["O", 0.2156, 0.2497, 0.525], ["Al", 0.5187, 0.1925, 0.7223], ["Hf", 0.1029, 0.4451, 0.7478], ["O", 0.1831, 0.4385, 0.8086], ["N", 0.3751, 0.854, 0.9786], ["O", 0.541, 0.0074, 0.8166], ["Al", 0.6961, 0.3424, 0.865], ["Hf", 0.209, 0.181, 0.7156], ["N", 0.7939, 0.525, 0.5881], ["O", 0.27, 0.1335, 0.7788], ["O", 0.0576, 0.2991, 0.7056], ["Hf", 0.9067, 0.7912, 0.8267], ["O", 0.7051, 0.0911, 0.9686], ["Hf", 0.5922, 0.091, 0.9164], ["N", 0.0926, 0.1652, 0.858], ["Al", 0.4107, 0.6466, 0.7596], ["Al", 0.6509, 0.1315, 0.7991], ["O", 0.8714, 0.8737, 0.4765], ["Hf", 0.9112, 0.4075, 0.5564], ["Hf", 0.6352, 0.468, 0.7458], ["O", 0.5927, 0.9069, 0.9204], ["O", 0.8737, 0.6081, 0.8493], ["Hf", 0.619, 0.9082, 0.591], ["N", 0.0447, 0.3603, 0.601], ["O", 0.0581, 0.0052, 0.5119], ["O", 0.5839, 0.3505, 0.6082], ["O", 0.6344, 0.0844, 0.7334], ["N", 0.0201, 0.5307, 0.521], ["O", 0.8058, 0.2607, 0.6087], ["N", 0.3794, 0.616, 0.6955], ["Hf", 0.0321, 0.3198, 0.8907], ["O", 0.9703, 0.2619, 0.9488], ["O", 0.5142, 0.0691, 0.6082], ["Hf", 0.1004, 0.9348, 0.5738], ["O", 0.3794, 0.8492, 0.4858], ["O", 0.0248, 0.6128, 0.7469], ["O", 0.8597, 0.3729, 0.8686], ["O", 0.7535, 0.0415, 0.5932], ["O", 0.3877, 0.3826, 0.9925], ["O", 0.5022, 0.2204, 0.7831], ["Hf", 0.3769, 0.6565, 0.5622], ["Hf", 0.744, 0.9364, 0.7133], ["N", 0.8208, 0.8623, 0.9791], ["N", 0.5408, 0.7606, 0.7506], ["O", 0.3766, 0.2351, 0.8564], ["O", 0.5203, 0.3433, 0.6995], ["N", 0.5261, 0.734, 0.59], ["O", 0.685, 0.2277, 0.5154], ["N", 0.6451, 0.5684, 0.6805], ["O", 0.7445, 0.7986, 0.8637], ["O", 0.2203, 0.2973, 0.9227], ["O", 0.1733, 0.509, 0.6808], ["O", 0.416, 0.0456, 0.906], ["Al", 0.0982, 0.6568, 0.5495], ["O", 0.0697, 0.5058, 0.8936], ["Hf", 0.1146, 0.0314, 0.813], ["Hf", 0.6402, 0.1968, 0.58], ["Hf", 0.4016, 0.3853, 0.9153], ["O", 0.7011, 0.3959, 0.8073], ["O", 0.7641, 0.3355, 0.7077], ["O", 0.5626, 0.9645, 0.5248], ["Hf", 0.6692, 0.6358, 0.5582], ["Al", 0.1273, 0.7305, 0.7682], ["O", 0.9102, 0.5383, 0.6692], ["Al", 0.8473, 0.476, 0.813], ["N", 0.7952, 0.5735, 0.9455], ["N", 0.9976, 0.7355, 0.9356], ["O", 0.336, 0.5402, 0.6102]]}, "definitions": "The barrier for holes is the channel's valence edge less the insulator's, and that for electrons is the insulator's conduction edge less the channel's. By our own rule, the glass's valence edge passes over one filled level for every 20 anions, which in oxides usually puts it 0.2 to 0.7 eV under the highest, and with nitrogen can put it further. Its conduction edge passes over up to as many empty levels that are spread over fewer than ten atoms.", "run_times": ["r²SCAN and HSE06 on the channel's crystal in our DFT code (8 atoms): 26 s on 16 vCPUs (Intel Xeon).", "melt, quench and vibrations of the glass with PET-MAD, 6 runs (107 atoms): 1,385 to 3,462 s each on 4 vCPUs (AMD EPYC, Intel Xeon).", "r²SCAN relaxation of the glass in our DFT code, 6 runs (107 atoms): 176 to 462 s each on 16 vCPUs (AMD EPYC, Intel Xeon).", "levels of the glass in our DFT code, once with HSE06 and twice with dielectric-dependent PBE0, 6 runs (107 atoms): 370 to 725 s each on 16 vCPUs (AMD EPYC, Intel Xeon).", "melt and quench of the insulator on the channel with PET-MAD, 10 runs (218 atoms): 1,037 to 1,689 s each on 16 vCPUs (AMD EPYC).", "r²SCAN relaxation of the stack in our DFT code, 10 runs (218 atoms): 164 to 442 s each on 16 vCPUs (Intel Xeon)."]}